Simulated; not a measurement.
{"formula": "Mg2Pt9Ga", "space_group": "P4/mmm", "property": "electric field gradients and quadrupole couplings", "method": {"name": "r²SCAN", "program": "dft", "known_error": "These runs use's own PAW data, which differ from the ground state's."}, "notes": ["The gradients are for atoms at rest. Vzz is the tensor's principal value of largest size. A coupling is the size of eQVzz/h, for the isotope's tabulated quadrupole moment Q (Stone, IAEA, INDC(NDS)-0833, 2021). A site's number counts its element's sites in the structure's order.", "Spin–orbit coupling is left out, which can move the gradients at and beside Pt. In our tests it moved some heavy elements' by next to nothing, and Bi's in Bi₂Se₃ by over half."], "caution": "Some of these results are doubtful; see the notes after them.", "values": {"sites": {"Mg": {"Vzz_1e21_V_per_m2": 0.06, "asymmetry": 0.0, "isotope": "25Mg", "quadrupole_coupling_size_MHz": 0.297, "highest_NQR_line_MHz": 0.089}, "Pt1": {"Vzz_1e21_V_per_m2": -9.63, "asymmetry": 0.0, "Vzz_axis": "along c"}, "Pt2": {"Vzz_1e21_V_per_m2": -7.21, "asymmetry": 0.1, "Vzz_axis": "at right angles to c"}, "Pt3": {"Vzz_1e21_V_per_m2": -7.98, "asymmetry": 0.0, "Vzz_axis": "along c"}, "Pt4": {"Vzz_1e21_V_per_m2": -9.28, "asymmetry": 0.02, "Vzz_axis": "at right angles to c"}, "Ga": {"Vzz_1e21_V_per_m2": -0.24, "asymmetry": 0.0, "isotope": "69Ga", "quadrupole_coupling_size_MHz": 0.99, "highest_NQR_line_MHz": 0.495}}}, "structure": {"cell": {"a": 3.922, "c": 11.762}, "sites": [["Mg", "2g", 0, 0, 0.3327], ["Pt", "1c", 0.5, 0.5, 0], ["Pt", "2e", 0, 0.5, 0.5], ["Pt", "2h", 0.5, 0.5, 0.3326], ["Pt", "4i", 0, 0.5, 0.1647], ["Ga", "1a", 0, 0, 0]], "relaxed_in": "r²SCAN", "starting_structure": "a calculated one from the Alexandria database"}, "ground_state": {"method": "r²SCAN", "program": "dft", "energy_above_hull_meV_per_atom": 7, "magnetic_order": "none"}, "notes_on_the_results": {"notes": ["By Löwdin's projections in the DFT code, Pt1's d orbitals hold 8.96 electrons, and dxy + dx²−y² − (dxz + dyz)/2 − dz² is +0.05, with z along the axis of Vzz; Pt3's d orbitals hold 9.08 electrons, and dxy + dx²−y² − (dxz + dyz)/2 − dz² is +0.15, with z along the axis of Vzz; Pt4's d orbitals hold 9.02 electrons, and dxy + dx²−y² − (dxz + dyz)/2 − dz² is +0.10, with z along the axis of Vzz. These counts move charge from anions to cations, so they compare only between sites with like neighbours, and to about 0.03 electron. A positive imbalance makes Vzz more positive, but uneven p orbitals, which aren't counted, often outweigh it.", "The gradient at Pt1, Pt2, Pt3 and Pt4 is what is left of large parts that cancel.", "At Mg and Ga, a coarser mesh of k-points may change the gradient by up to a quarter, or by 0.04 × 10²¹ V/m² where it is small.", "We haven't compared a gradient at Pt1, Pt2, Pt3 and Pt4 with measurement, so the known error doesn't cover it."]}, "run_times": {"this_property": ["r²SCAN single point with electric field gradients (12 atoms, 1,014 k-points): 1.8 min on 4 vCPUs (Intel Xeon).", "r²SCAN single point with electric field gradients on a coarser k-mesh as a check (12 atoms, 486 k-points): 17 s on 4 vCPUs (Intel Xeon).", "r²SCAN single point (12 atoms, 486 k-points): 37 s on 4 vCPUs (AMD EPYC).", "Together these used 11 vCPU-minutes."]}}